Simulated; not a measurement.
{"formula": "MnNi2AuN", "space_group": "P4/mmm", "property": "magnetic ground state among collinear orders", "method": {"name": "r²SCAN", "program": "dft", "known_error": "On metals of V to Ni other than oxides and halides in our tests, it told rightly whether a magnet has a net moment or is an antiferromagnet in 82 of 96, made strong magnets' net moments 14% too large on average, and gave moments to 13 of 22 that have no magnetic order. Its competing phases and elements may have used one too. Put on one zero, their energies agreed within 0.13 meV per atom in nine of ten, but about one magnetic run in fifty ended in another state."}, "notes": ["The moments are spins alone, and a site's is that within a sphere whose radius is about 0.4 of its atom's shortest bond.", "The values with spin–orbit coupling rest on a further run, with no atom moved and the spins started along c. All the others leave it out.", "Plain r²SCAN's moments in the antiferromagnetic metals that we tested were about right where the measured ones are large, but 1 to 2 μB too high where those are about 2 μB or less. Plain r²SCAN also gives moments, small or large, to many metals that have no magnetic order."], "caution": "Some of these results are doubtful; see the notes after them.", "values": {"magnetic_order": "antiferromagnetic", "kind_of_order_is_decided_in_this_method": true, "net_moment_μB_per_formula_unit": 0.0, "site_moments_μB": {"Mn": [3.28, -3.28], "Ni": [0.26, -0.26, 0.0], "N": [0.07, -0.07]}, "with_spin_orbit": {"sizes_of_spin_moments_μB": {"Mn": 3.28, "Ni": {"from": 0.0, "to": 0.26}}}, "without_it_on_the_same_k_points": {"sizes_of_spin_moments_μB": {"Mn": 3.29, "Ni": {"from": 0.0, "to": 0.28}}}, "list_of_orders": [{"order": "the ground state's order (spins opposed in half of the Mn–Mn pairs at 3.84 Å and none at 3.93 Å)", "energy_meV_per_magnetic_atom": -74}, {"order": "spins opposed in all of the Mn–Mn pairs at 3.84 Å and none at 3.93 Å", "energy_meV_per_magnetic_atom": -35}, {"order": "spins opposed in half of the Mn–Mn pairs at 3.84 Å and all at 3.93 Å", "energy_meV_per_magnetic_atom": -14.2}, {"order": "parallel spins", "energy_meV_per_magnetic_atom": 0}]}, "structure": {"cell": {"a": 3.844, "c": 3.924}, "sites": [["Mn", "1a", 0, 0, 0], ["Ni", "2e", 0, 0.5, 0.5], ["Au", "1c", 0.5, 0.5, 0], ["N", "1b", 0, 0, 0.5]], "relaxed_in": "r²SCAN", "starting_structure": "a calculated one from the Open Quantum Materials Database"}, "ground_state": {"method": "r²SCAN", "program": "dft", "energy_above_hull_meV_per_atom": 0}, "notes_on_the_results": {"notes": ["By their coarse meshes of k-points, the list's energies can be several meV off.", "Spins are opposed in half of the Mn–Mn pairs at 3.84 Å and in none at 3.92 Å. The spins form alternating (100) layers, 3.8 Å apart. The pairs that N bridges at over 140° are Ni–N–Ni at 3.84 Å (180°), all parallel; and Mn–N–Mn at 3.92 Å (180°), all parallel.", "This is the lowest state found from six collinear starts. The list's distances and energies, per Mn, are from rougher runs with fewer k-points, on the structure relaxed from parallel spins. With the two compared states relaxed and with the full k-points, this state lies 74 meV per Mn below parallel spins. The list leaves out further states, from +42 up."]}}